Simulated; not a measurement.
{"formula": "CaCuSi4O10", "space_group": "P4/ncc", "property": "surface energy and band edges", "of": {"face": "(1 0 1)", "termination": "O (out of SiO4), with SiO3 (out of SiO4) at 0.96 Å and 2 O at 1.27 Å beneath it as cut"}, "method": {"name": "r²SCAN on a slab", "program": "dft"}, "notes": ["The cut isn't flat, but goes round some atoms.", "The cut breaks 4.9 Ca–O (2.37 to 2.64 Å), 3.3 Cu–O (1.93 Å) and 3.3 Si–O (1.63 to 1.64 Å) bonds per nm², for the two new faces together.", "The slab is bare and stoichiometric. A learned potential (PET-OMat) chose its cut and starting positions, from which r²SCAN relaxed it, with its middle held.", "The remaining notes are on the crystal's structure and ground state.", "r²SCAN can choose the wrong magnetic order, or give one to a crystal that really has none."], "caution": "Some of these results are doubtful; see the notes after them.", "structure": {"origin_choice": 2, "cell": {"a": 7.306, "c": 15.155}, "sites": [["Ca", "4b", 0.75, 0.25, 0], ["Cu", "4c", 0.25, 0.25, 0.082], ["Si", "16g", 0.0022, 0.0731, 0.3531], ["O", "8f", 0.5391, 0.4609, 0.25], ["O", "16g", 0.003, 0.7072, 0.6258], ["O", "16g", 0.0068, 0.1486, 0.0816]], "relaxed_in": "r²SCAN", "starting_structure": "a measured one from the Crystallography Open Database", "slab": {"atoms": 192, "thickness_A": 19.7, "surface_cell": {"a": 7.31, "b": 16.82, "gamma": 90.0}}}, "values": {"surface_energy_J_per_m2": null, "ionisation_energy_eV": null, "electron_affinity_eV": null}, "ground_state": {"method": "r²SCAN", "program": "dft", "energy_above_hull_meV_per_atom": 12, "magnetic_order": "ferromagnetic", "kind_of_order_is_decided_in_this_method": false}, "notes_on_the_results": {"notes": ["More than 3.5 Å below the face, neighbouring atoms move 1.0 Å against each other as the slab relaxes, so it may no longer be a piece of this crystal. So its figures are unreliable, and none is given as a value.", "The remaining notes are on the crystal's structure and ground state.", "The magnetic order is undecided, since the lowest states are too close to rank with confidence.", "Without a U, the gap in r²SCAN of a compound with moments on an open d shell can be several times too narrow."], "on_the_method": {"known_error": "None applies, since it gives no value."}}, "run_times": {"this_property": ["The learned potential PET-OMat, first guess at the structure, which DFT may not use (64 atoms): 12 s on 4 vCPUs (AMD EPYC).", "The learned potential PET-OMat, screening and relaxations of candidate slabs, 6 runs: from 10 s (at most 96 atoms) to 35 min (at most 200 atoms, 9 faces) on 16 vCPUs, summing to 57 min.", "r²SCAN relaxation in a fixed cell, 9 runs (spin-polarised, cell with vacuum): from 41 s (64 atoms, 9 k-points, 5 steps) to 39 min (192 atoms, 15 k-points, 20 steps) on 16 vCPUs, summing to 90 min.", "r²SCAN single point, 14 runs (spin-polarised): from 16 s (64 atoms, 18 k-points) to 25 min (192 atoms, 32 k-points, cell with vacuum) on 16 vCPUs, summing to 66 min.", "r²SCAN single point with band energies, 5 runs (spin-polarised): from 11 s (64 atoms, 8 k-points, bands at 1 k-point) to 22 min (192 atoms, 32 k-points, bands at 17 k-points, cell with vacuum) on 16 vCPUs, summing to 46 min.", "HSE06 single point with band energies (64 atoms, 8 k-points, bands at 1 k-point, spin-polarised): 50 s on 32 vCPUs (Intel Xeon).", "HSE06 single point, 2 runs (spin-polarised, cell with vacuum): 2.3 min (64 atoms, 4 k-points) and 11 min (128 atoms, 3 k-points) on 16 vCPUs (AMD EPYC).", "Together these used 73 vCPU-hours.", "These runs were for 4 cuts of its faces together."]}}